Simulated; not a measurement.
{"formula": "ZnInGaO4", "space_group": "Cmcm", "property": "point defect", "of": {"defect": "Sn on In's site"}, "method": {"name": "r²SCAN supercell at one k-point, searched from several starting structures in PBEsol, corrected for its size, and set against HSE06's band edges", "program": "VASP 6.6.1, with our DFT code for the band edges and the permittivity, and pydefect 0.10.1 for the correction", "known_error": "Twenty donors' levels were 0.15 eV from measured ones on average, but the seven deeper than 0.1 eV were 0.4 off and the worst 1.4; formation energies were 0.5 eV off for Schottky and Frenkel pairs, nearly all in halides, and a like calculation of neutral oxygen vacancies was 0.8 eV off."}, "notes": ["Charges from +1 to −1 were calculated, in a supercell of 84 atoms whose images lie 9.8 Å apart. There, at one mean-value k-point, away from Γ, VASP relaxed eight defect structures with PBEsol, and then, with r²SCAN, the best at each charge that the defect held. A relaxation stops, often at its first step in the second functional, once it is predicted to gain under 4 meV more in the first or 8 meV in the second, and that gain is counted. One that runs out of steps may have up to 50 meV left. The size correction (after Kumagai and Oba) uses a static permittivity of 9 to 23 by axis.", "The remaining notes are on the crystal's structure and ground state.", "The gap of an oxide of Zn, Cd, In or tetravalent Sn in r²SCAN is often half the real one."], "caution": "Some of these results are doubtful; see the notes after them.", "structure": {"cell": {"a": 5.797, "b": 8.96, "c": 6.419}, "sites": [["Zn", "4c", 0, 0.3383, 0.25], ["In", "4a", 0, 0, 0], ["Ga", "4c", 0, 0.6536, 0.25], ["O", "8f", 0, 0.2367, 0.5119], ["O", "8g", 0.2389, 0.5086, 0.25]], "relaxed_in": "r²SCAN", "starting_structure": "a calculated one from the Alexandria database"}, "values": {"host_band_gap_eV": 2.74, "stable_charges": [1, 0], "transition_levels": [{"charges": "+1/0", "above_valence_band_eV": 2.72, "below_conduction_band_eV": 0.02, "kind": "shallow donor"}], "formation_energy_with_fermi_level_at_valence_band_top_eV": {"+1": -2.59, "0": 0.13}, "formation_energy_with_fermi_level_in_mid_gap_eV": -1.22, "growth_for_these_energies": {"favours_the_defect": "most", "chemical_potentials_from_elements_at_0_K_eV": {"Sn": 0.0, "In": -0.42}, "in_equilibrium_with": ["the phases into which the crystal would decompose, in its place", "elemental Sn", "solid ZnO from the Materials Project", "solid ZnGa₂O₄ from the Materials Project", "solid SnO₂ from the Materials Project"]}}, "ground_state": {"method": "r²SCAN", "program": "our DFT code", "energy_above_hull_meV_per_atom": 62, "magnetic_order": "none"}, "notes_on_the_results": {"notes": ["Aligned by the mean electrostatic potential, HSE06's valence-band top lies 0.87 eV below r²SCAN's, and its conduction-band bottom 0.28 eV above r²SCAN's, whose gap is 1.59 eV with the supercell's settings. Unless it is said below, a deep level stays put while those edges move, so its depth changes by that edge's shift.", "The level (+1/0) is shallow: no deeper state of its electron was found by a search that began in PBEsol, and a hydrogen-like model with a calculated band mass of 0.22 free-electron masses binds it by roughly 0.021 eV.", "At a charge of +1, it has 6 O at 2.05 to 2.12 Å, where In had 6 O at 2.12 to 2.21 Å.", "These energies put the crystal 62 meV per atom above its competing phases of other formulas, so it is taken as level with them, which narrows the chemical potentials' range or fixes them.", "At a charge of −1 the extra electrons spread widely from each of the search's usual starting structures that settled in PBEsol, whose conduction band lies too low. So four distorted starting structures were relaxed again at a k-point where that band lies 0.96 eV higher. None gave a settled structure with those electrons localised in the gap. A DX centre isn't ruled out.", "O₂ is taken as no richer than at 1000 K and 1 bar, and all else is at 0 K. With the Fermi level less than 2.59 eV above the valence-band top its energy is below zero, so it would form until it had pushed the Fermi level back. No growth is in equilibrium with so unstable a crystal. Its own atoms' chemical potentials are on average 0.06 eV higher than those that are used, and one element's may be several times that, which would shift the formation energies, but not the levels.", "Only the nearest neighbours are listed, so longer bonds may be left out. HSE06 often makes so wide a gap too narrow, by a few tenths of an eV or, in the widest, by over 2 eV, so levels may lie further from one edge or both than is given, and one just inside the true gap may be missed. The edges' error also passes into the formation energies of charged states, and of those with a shallow or localised carrier.", "The remaining notes are on the crystal's structure and ground state.", "Another structure of this formula, one from the Materials Project in space group R3m, lies 40 meV per atom below the crystal."]}, "run_times": {"this_property": ["Our DFT code, r²SCAN single point (14 atoms, 60 k-points): 9 s on 4 vCPUs (AMD EPYC).", "Our DFT code, HSE06 single point (14 atoms, 64 k-points): 37 s on 16 vCPUs (AMD EPYC).", "Our DFT code, r²SCAN single point with band energies (14 atoms, 180 k-points, bands at 4 k-points): 11 s on 4 vCPUs (AMD EPYC).", "Our DFT code, r²SCAN DFPT Γ-point phonons, permittivity and Born charges with their ground state (14 atoms, 96 k-points, further k-points of its own for the field's response): 45 s on 16 vCPUs (AMD EPYC).", "pydefect, finite-size charge corrections, 8 runs: 2 to 3 s each on 4 vCPUs (AMD EPYC), summing to 22 s.", "Its runs, timed or not, include those on the perfect crystal, and any on an element, but not those behind its hull of competing phases."]}}